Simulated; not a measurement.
{"formula": "Na3Pb2NbS6", "space_group": "C2/m", "property": "relaxed structure and formation energy", "method": {"name": "r²SCAN", "program": "dft", "known_error": "On compounds other than oxides and halides in our tests, it missed measured formation enthalpies by 0.06 eV per atom and volumes by 1.6% on average. Its competing phases and elements may have used any of our builds. Put on one zero, their energies agreed within 0.13 meV per atom in nine of ten, but about one magnetic run in fifty ended in another state."}, "notes": ["A learned potential took the relaxation's first steps, and DFT finished it. No distortion of lower symmetry was looked for, except any that an order of spins or orbitals brings, so the crystal may be unstable against one.", "The values with spin–orbit coupling rest on a further run, with no atom moved. All the others leave it out. In our tests on four compounds of Pb, formation energies lay 0.12 eV per atom below measured enthalpies on average without the coupling, and 0.03 below with it.", "The hull is built from a list of measured and predicted phases of these elements, in the same method. Most of those were relaxed by a learned potential and then loosely by DFT, which in a few left the potential's cell as it was.", "In our tests the cohesive energies of 22 transition metals missed by 0.4 eV per atom on average, and a compound carries its elements' errors in proportion.", "Without spin–orbit coupling, which lowers free atoms of Tl, Pb, Bi and Po, the cohesive energy is too high.", "A label such as Na1 counts that element's sites, in the structure's order.", "The formation energy is relative to bcc Na, fcc Pb, bcc Nb and orthorhombic S₈.", "Our list of phases has no other structure of this formula, so none was compared."], "caution": "Some of these results are doubtful; see the notes after them.", "values": {"formation_energy_eV_per_atom": -1.087, "energy_above_hull_meV_per_atom": 18, "cohesive_energy_eV_per_atom": 3.84, "band_gap_eV": 0.79, "gap_is_direct": false, "least_direct_gap_eV": 0.82, "density_g_per_cm3": 4.65, "volume_Å3_per_atom": 22.87, "magnetic_order": "none", "formation_energy_with_spin_orbit_eV_per_atom": -1.046, "band_gap_with_spin_orbit_eV": 0.74, "least_direct_gap_with_spin_orbit_eV": 0.78, "dimensions_of_bonding": 3, "is_polar": false, "nearest_neighbours_Å": {"Nb–S": 2.48, "Na–S": 2.81, "Pb–S": 2.88}, "neighbours": {"Na1": "6 S (4 at 2.81 and 2 at 3.22 Å) [NaS₆ octahedron, uneven bonds, angles 78 to 102°]", "Na2": "6 S (2 at 2.84, 2 at 2.86 and 2 at 3.12 Å) [NaS₆ octahedron, uneven bonds, angles 76 to 96°]", "Pb": "6 S (2 at 2.88, 2 at 2.90 and 2 at 2.91 Å) [PbS₆ octahedron, angles 76 to 97°]", "Nb": "6 S (2 at 2.48 and 4 at 2.51 Å) [NbS₆ octahedron]", "S1": "1 Nb at 2.48 Å, 3 Na (2 at 2.86 and 1 at 3.22 Å) and 2 Pb at 2.88 Å", "S2": "1 Nb at 2.51 Å, 3 Na (1 at 2.81, 1 at 2.84 and 1 at 3.12 Å) and 2 Pb at 2.90 and 2.91 Å"}, "shortest_distances_of_other_pairs_Å": {"Na–Nb": 3.97, "Na–Pb": 3.97}, "lowest_mixture_of_other_formulas": [{"formula": "Na3NbS4", "space_group": "Fdd2", "share_of_atoms": 0.667, "formation_energy_eV_per_atom": -1.324, "structure_is_from": "the Materials Project"}, {"formula": "PbS", "space_group": "Fm-3m", "share_of_atoms": 0.333, "formation_energy_eV_per_atom": -0.666, "structure_is_from": "the Materials Project"}], "energy_above_that_mixture_meV_per_atom": 18}, "structure": {"cell": {"a": 7.012, "b": 12.143, "c": 6.876, "beta": 110.35}, "sites": [["Na", "2a", 0, 0, 0], ["Na", "4g", 0, 0.3295, 0], ["Pb", "4h", 0, 0.1661, 0.5], ["Nb", "2d", 0, 0.5, 0.5], ["S", "4i", 0.2862, 0, 0.7221], ["S", "8j", 0.2218, 0.3542, 0.7277]], "relaxed_in": "r²SCAN", "before_relaxation": {"source": "a calculated one from the Alexandria database", "space_group": "C2/m", "cell": {"a": 7.048, "b": 12.21, "c": 6.937, "beta": 110.28}, "sites": [["Na", "2a", 0, 0, 0], ["Na", "4g", 0, 0.3302, 0], ["Pb", "4h", 0, 0.1663, 0.5], ["Nb", "2d", 0, 0.5, 0.5], ["S", "4i", 0.2855, 0, 0.7209], ["S", "8j", 0.2215, 0.3542, 0.7265]]}}, "notes_on_the_results": {"notes": ["Through its 6 S, each Na shares edges with 6 Na, 4 Pb and 2 Nb, and corners with 4 Pb and 2 Nb. Through its 6 S, Pb shares edges with 6 Na, 3 Pb and 3 Nb, and corners with 6 Na. Through its 6 S, Nb shares edges with 6 Na and 6 Pb, and corners with 6 Na.", "No moments survive from a start with parallel spins.", "The band gap is indirect, from the zone-boundary point k = (0, 1, 0) to the zone-boundary point k = (0, 1, 0.5). The least direct gap lies at the zone-boundary point k = (0, 1, 0). Here k is in the reciprocal axes of the conventional cell.", "Spin–orbit coupling narrows the gap in r²SCAN little, if at all. In our tests on such compounds of Pb, Bi or Po, that gap was typically 20 to 30% narrower than HSE06's, which may itself be too wide."]}, "run_times": {"relaxation_and_ground_state": ["The learned potential PET-MAD, first guess at the structure, which DFT may not use (12 atoms): 12 s on 4 vCPUs (AMD EPYC).", "r²SCAN single point, 3 runs (12 atoms): from 12 s (40 k-points) to 22 s (135 k-points) on 4 vCPUs (Intel Xeon), summing to 54 s.", "r²SCAN single point (12 atoms, 192 k-points): 10 s on 16 vCPUs (Intel Xeon).", "r²SCAN relaxation (12 atoms, 80 k-points, 5 steps): 14 s on 16 vCPUs (Intel Xeon).", "r²SCAN single point with band energies (12 atoms, 100 k-points, bands at 151 k-points): 12 s on 16 vCPUs (Intel Xeon).", "r²SCAN single point with band energies (12 atoms, 100 k-points, bands at 23 k-points): 18 s on 4 vCPUs (Intel Xeon).", "r²SCAN+SOC single point with band energies (12 atoms, 40 k-points, bands at 8 k-points): 5 s on 16 vCPUs (AMD EPYC).", "Together these used 17 vCPU-minutes."]}}